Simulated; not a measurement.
{"formula": "Sc2Pt9Bi", "space_group": "P4/mmm", "property": "orbital make-up of the electronic states", "method": {"name": "r²SCAN, with Löwdin's projections of the states", "program": "our DFT code", "known_error": "In our tests on 61 crystals, our DFT code and VASP agreed within 0.05 eV on a centre and 1 point on a share nine times in ten, but another choice of orbitals often changes a share by 10 to 60% of itself, and typically moves a centre by 0.1 eV, or by 0.3 for an early metal's d and 0.7 for a metal's p."}, "notes": ["Our DFT code projects the states on free atoms' orbitals, made orthogonal by Löwdin's method, and our own script averages over energy, so counts and shares are approximate.", "A shell's centre is the mean energy of the middle 80% of its filled states, over all its element's atoms, and its marks are the means around their 10% and 90% points. Its count includes its share of the bonds, so a formally empty shell has one too.", "Energies are from the Fermi level, and states are counted down to −12 eV, or −17 for Sc 3d, Bi 6s and Bi 6p. A shell may have gaps between its marks, so its centre is a mean and needn't be a level. Weight in a distant band can pull a mark far out, and the centre too.", "Densities of states are of both spins, and are converged to about 5%, except beside narrow peaks and in dips. Those at the Fermi level are averaged over about 0.1 eV, so beside a steep edge they take in its tail.", "The rest of the states lies in shells that aren't named, such as most elements' outer s, or in no orbital, as between the atoms. Most metals' empty p shells aren't projected on, so their neighbours' counts and shares take in part of that weight.", "The d shell of Sc is wide enough to take in part of the neighbours' states, so its weight in the filled states and at the Fermi level can be too high.", "These states are calculated without spin–orbit coupling, which would split Bi 6p and Pt 5d."], "values": {"filled_shells": {"Sc 3d": {"electrons_per_atom": 1.8, "centre_eV": -3.31, "lower_mark_eV": -5.9, "upper_mark_eV": -0.9}, "Pt 5d": {"electrons_per_atom": 9.0, "centre_eV": -3.4, "lower_mark_eV": -5.6, "upper_mark_eV": -1.2}, "Bi 6s": {"electrons_per_atom": 1.8, "centre_eV": -11.58, "lower_mark_eV": -13.4, "upper_mark_eV": -2.6}, "Bi 6p": {"electrons_per_atom": 2.9, "centre_eV": -5.52, "lower_mark_eV": -7.7, "upper_mark_eV": -1.7}}, "states_at_the_fermi_level_per_eV_per_atom": 0.51, "mean_states_per_eV_per_atom_in_ranges_from_the_fermi_level": {"−1.5 to 0 eV": 0.68, "−0.3 to 0 eV": 0.61, "0 to 0.3 eV": 0.41, "0 to 1.5 eV": 0.38}, "shares_at_the_fermi_level_percent": {"Pt 5d": 82, "Sc 3d": 5, "Bi 6p": 3, "the rest": 9}, "states_at_the_fermi_level_per_eV_per_atom_of_its_element": {"Sc 3d": 0.17, "Pt 5d": 0.56, "Bi 6s": 0.008, "Bi 6p": 0.18}}, "structure": {"cell": {"a": 4.01, "c": 12.211}, "sites": [["Sc", "2g", 0, 0, 0.3405], ["Pt", "1c", 0.5, 0.5, 0], ["Pt", "2e", 0, 0.5, 0.5], ["Pt", "2h", 0.5, 0.5, 0.3376], ["Pt", "4i", 0, 0.5, 0.1781], ["Bi", "1a", 0, 0, 0]], "relaxed_in": "r²SCAN", "starting_structure": "a calculated one from the Alexandria database"}, "ground_state": {"method": "r²SCAN", "program": "our DFT code", "energy_above_hull_meV_per_atom": 39, "magnetic_order": "none"}, "notes_on_the_results": {"notes": ["Within 1.5 eV of the Fermi level the density of states, per eV and atom and averaged over about 0.1 eV, is highest (0.90) at the lower end of that range. Within 1.5 eV of the Fermi level it is lowest (0.16) at +0.40 eV."]}, "run_times": {"this_property": ["Our DFT code, r²SCAN single point with density of states (12 atoms, 243 k-points, 1,536-point k-mesh for the density of states): 24 s on 16 vCPUs (AMD EPYC)."]}}